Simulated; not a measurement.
{"formula": "LiSrGdSe3", "space_group": "C2/m", "property": "magnetic ordering temperature, exchange couplings and magnons", "method": {"name": "r²SCAN+rVV10 fit to collinear orders' energies, with a classical Monte Carlo", "program": "The DFT code and UppASD 6.0.2", "known_error": "Our tests had too few crystals with such spins to give its error."}, "notes": ["These values belong to the calculated collinear order, which may well not be the real one, and another order would have others.", "The couplings are from the energies of collinear orders, with the relaxed crystal held. 13 runs were made, in cells of up to 24 atoms. The k-meshes have 18 to 36 points.", "The model leaves out anisotropy, which can hold a collinear order against a small gain.", "The Curie–Weiss temperature is much rougher than an ordering temperature, and can have the wrong sign where couplings compete.", "A coupling's neighbours are the number of such pairs that an atom of its first site has, on average.", "With the same couplings, quantum spins S would have mean-field and Curie–Weiss temperatures (S + 1)/S times as large as these classical ones.", "The model leaves out the spins' dipolar energy, which matters where they order at a few kelvin.", "The remaining notes are on the crystal's structure and ground state.", "The gap in r²SCAN+rVV10 is typically 20 to 30% too narrow, by our tests.", "r²SCAN+rVV10 can choose the wrong magnetic order, or give one to a crystal that really has none."], "caution": "Some of these results are doubtful; see the notes after them.", "values": {"neel_temperature_K": null, "mean_field_temperature_K": null, "curie_weiss_temperature_K": -11, "model_keeps_the_order": false, "magnon_bandwidth_meV": null, "mean_spins_with_what_they_induce_μB": {"Gd": 7.0}, "chief_couplings": [{"pair": "Gd–Gd", "distance_Å": 4.13, "neighbours": 2, "spins": "parallel", "J_meV": -0.34}, {"pair": "Gd–Gd", "distance_Å": 4.22, "neighbours": 2, "spins": "opposed", "J_meV": -0.64}, {"pair": "Gd–Gd", "distance_Å": 5.71, "neighbours": 1, "spins": "opposed", "J_meV": -0.92}]}, "structure": {"cell": {"a": 17.749, "b": 4.133, "c": 8.638, "beta": 104.27}, "sites": [["Li", "4i", 0.0022, 0, 0.7005], ["Sr", "4i", 0.3667, 0, 0.9344], ["Gd", "4i", 0.3339, 0, 0.4105], ["Se", "2a", 0, 0, 0], ["Se", "2d", 0, 0.5, 0.5], ["Se", "4i", 0.1666, 0, 0.3559], ["Se", "4i", 0.1762, 0, 0.8209]], "relaxed_in": "r²SCAN+rVV10", "starting_structure": "a calculated one from the Open Quantum Materials Database"}, "ground_state": {"method": "r²SCAN+rVV10", "program": "dft", "energy_above_hull_meV_per_atom": 10, "magnetic_order": "antiferromagnetic"}, "notes_on_the_results": {"notes": ["They are fitted to E = −Σ J e·e over pairs of unit vectors, so a positive J favours parallel spins. There are 5 couplings, out to 7.3 Å, which take in those of longer bonds. Of the couplings, 2 are too small to tell from none, and taken as none. The fit has no separate term for one bond within that reach, at 7.21 Å, so its coupling is either missing or taken in by others. The model lacks a coupling between spins two steps apart along a row of neighbours, at 8.3 Å, which no order in a merely doubled cell can show. The fit misses the energies by 0.04 meV per spin, where those energies span 2.3 meV per spin. So large a misfit could hide weak couplings that matter, so the results are rough.", "All of one atom's couplings add up to: Gd +1.51 meV. In such a sum each counts as positive where it favours this order. In the model, parallel spins lie 2.2 meV per spin above this order, with the structure held.", "Cooled in UppASD, the model ends in a spiral or canted state, 0.19 meV per spin below this order. That gain is 20.2% of the cooled state's energy. In that state the Gd–Gd pairs at 4.13 Å that are parallel in this order have a mean cosine of −0.57, and the Gd–Gd pairs at 4.22 Å that are opposed in this order have a mean cosine of −0.46.", "In a classical Monte Carlo (UppASD) the cooled state orders at 1.9 K, against 7.3 K in mean field. Since that state isn't the collinear order that was calculated, neither of its temperatures is given as a value. In one direction its order has next to no stiffness, since its layers or chains are hardly coupled or since couplings cancel, and a lone layer or chain of such spins never quite orders. So the Monte Carlo's figure is only an estimate: the temperature at which the order spreads across the finite sample that was simulated, or across one of its layers. Whether and where the real crystal orders would depend on its anisotropy and on quantum fluctuations, which are left out."]}, "run_times": {"this_property": ["r²SCAN+rVV10 single point, 2 runs (12 atoms, 36 k-points, spin-polarised): 22 to 26 s each on 4 vCPUs (Intel Xeon).", "r²SCAN+rVV10 single point, 11 runs (24 atoms, spin-polarised): from 8 s (18 k-points) to 25 s (24 k-points) on 16 vCPUs, summing to 3.0 min.", "UppASD, classical Heisenberg Monte Carlo temperature scan with the model's ground state (2 spins and 5 couplings per cell, supercells of some thousands of spins): 43 s on 16 vCPUs (Intel Xeon).", "Together these used 63 vCPU-minutes."]}}